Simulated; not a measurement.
{"formula": "Sr8Au2Zn", "space_group": "C2/m", "property": "magnetic ground state among collinear orders", "method": {"name": "r²SCAN", "program": "dft", "known_error": "On metals with no moment on V to Ni or in an f shell in our tests, it told rightly whether a magnet has a net moment or is an antiferromagnet in 4 of 7, gave moments to 7 of 18 that have no magnetic order, and made weak magnets' moments several times too large. Its competing phases and elements may have used any of our builds. Put on one zero, their energies agreed within 0.13 meV per atom in nine of ten, but about one magnetic run in fifty ended in another state."}, "notes": ["The moments are spins alone, and a site's is that within a sphere whose radius is about 0.4 of its atom's shortest bond.", "A label such as Sr2 counts that element's sites, in the structure's order.", "The values with spin–orbit coupling rest on a further run, with no atom moved and the spins started along c. All the others leave it out.", "The polarisation is averaged over about 0.1 eV."], "caution": "Some of these results are doubtful; see the notes after them.", "structure": {"cell": {"a": 21.166, "b": 5.309, "c": 7.912, "beta": 104.88}, "sites": [["Sr", "4i", 0.0917, 0, 0.4414], ["Sr", "4i", 0.1731, 0, 0.9691], ["Sr", "4i", 0.2874, 0, 0.666], ["Sr", "4i", 0.4568, 0, 0.1973], ["Au", "4i", 0.3093, 0, 0.2797], ["Zn", "2a", 0, 0, 0]], "relaxed_in": "r²SCAN", "starting_structure": "a calculated one from the Alexandria database"}, "values": {"magnetic_order": "ferromagnetic", "kind_of_order_is_decided_in_this_method": false, "net_moment_μB_per_formula_unit": 0.19, "magnetisation_T": 0.005, "site_moments_μB": {"Sr2": 0.03, "Zn": 0.08}, "spin_polarisation_at_fermi_level_percent": 11, "with_spin_orbit": {"net_spin_moment_μB_per_formula_unit": 0.24}, "without_it_on_the_same_k_points": {"net_spin_moment_μB_per_formula_unit": 0.38}, "list_of_orders": [{"order": "parallel spins", "energy_meV_per_magnetic_atom": 0}, {"order": "no moments", "energy_meV_per_magnetic_atom": 23}]}, "ground_state": {"method": "r²SCAN", "program": "dft", "energy_above_hull_meV_per_atom": 85}, "notes_on_the_results": {"notes": ["By their coarse meshes of k-points, the list's energies can be several meV off.", "The magnetic order is undecided, since no order with opposed spins was tried. The values are for parallel spins. DFT often gives a metal weak moments that the real one lacks, so this one's may not be real.", "This is the lowest state found from two collinear starts. The list's distances and energies, per Zn, are from rougher runs with fewer k-points, on the structure relaxed from parallel spins. With the two compared states relaxed and with the full k-points, the best other state lies 29 meV per Zn higher.", "Its states at the Fermi level have no value with spin–orbit coupling, since the ground state and the further runs with it and without it don't all have the same net moment, which may or may not be the coupling's doing."]}}